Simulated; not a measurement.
{"formula": "Sc8CoSn2", "space_group": "Immm", "property": "plasma frequency and Fermi velocity", "method": {"name": "r²SCAN", "program": "The DFT code and BoltzTraP2 26.3.1", "known_error": "In our tests on 28 metals, its plasma frequencies missed the measured ones by 13% in the median and were mostly too high, most of all in the magnets Fe and FeSn, at 1.7 and 2.6 times the measured."}, "notes": ["BoltzTraP2 interpolated the bands from 408 irreducible k-points. The sums over the Fermi surface are at 300 K, without spin–orbit coupling. The plasma frequency is Drude's, unscreened. All electrons are taken to have one mean free path λ, which isn't calculated. Correlations that make electrons heavier are left out.", "These are the figures of the magnetic order that is given, and can change much with that order.", "The remaining notes are on the crystal's structure and ground state.", "r²SCAN puts the magnetic metals Cr, Fe and Co too low in energy beside many of their compounds, so one that has been made can seem unstable, most of all where that element is among its competing phases.", "r²SCAN can give a metal moments that are too large, or that the real one lacks, and can choose the wrong order."], "values": {"plasma_frequency_eV": 2.43, "rms_fermi_velocity_1e5_m_per_s": 2.4, "resistivity_times_mean_free_path_1e-16_ohm_m2": 22.1, "lowest_plasma_frequency_eV": 2.01, "highest_plasma_frequency_eV": 2.91, "resistivity_times_mean_free_path_along_best_axis_1e-16_ohm_m2": 15.3, "resistivity_times_mean_free_path_along_worst_axis_1e-16_ohm_m2": 31.0, "spin_polarisation_of_current_percent": -5}, "structure": {"cell": {"a": 5.065, "b": 6.464, "c": 14.774}, "sites": [["Sc", "4g", 0, 0.2428, 0], ["Sc", "4i", 0, 0, 0.1899], ["Sc", "8l", 0, 0.2414, 0.3745], ["Co", "2b", 0, 0.5, 0.5], ["Sn", "4j", 0.5, 0, 0.3148]], "relaxed_in": "r²SCAN", "starting_structure": "a calculated one from the Alexandria database"}, "ground_state": {"method": "r²SCAN", "program": "dft", "energy_above_hull_meV_per_atom": 64, "magnetic_order": "ferrimagnetic"}, "notes_on_the_results": {"notes": ["The plasma frequency is 2.91 eV along b, 2.28 along c and 2.01 along a, with a root mean square of 2.43.", "The resistivity times λ is 15.3 × 10⁻¹⁶ Ω m² along b, 26.1 along c and 31.0 along a, with a harmonic mean of 22.1.", "The mean plasma frequency is 1.67 eV for the majority spin and 1.76 eV for the minority spin, which add in squares. In these sums the two spins have 0.46 and 0.40 states per eV and atom, with root-mean-square velocities of 2.26 and 2.55 × 10⁵ m/s. With one relaxation time, the current's spin polarisation is 5%, in favour of the minority spin."]}, "run_times": {"this_property": ["r²SCAN single point with band energies, 5 runs (11 atoms, 480 k-points, spin-polarised): from 33 s (bands at 65 k-points) to 80 s (bands at 320 k-points) on 16 vCPUs (AMD EPYC), summing to 4.7 min.", "BoltzTraP2, band interpolation and Boltzmann transport, 3 runs (11 atoms, 15 bands): from 4 s (65 irreducible k-points) to 7 s (408 irreducible k-points) on 4 vCPUs (AMD EPYC), summing to 15 s.", "Together these used 76 vCPU-minutes."]}}